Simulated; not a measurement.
{"material": "amorphous SiO₂/largely crystalline HfO₂ with an oxide layer of 50% Bi and 50% Zr", "family": "dipole layers between amorphous silica and largely crystalline hafnia", "design": {"dopant": "Bi", "codopant": "Zr", "share": 50}, "added_cations_1e14_per_cm2": {"Bi": 3.63, "Zr": 3.63}, "method": "Learned potentials made this structure. NEP89 quenched the two films, and PET-MAD relaxed them, and then, with every mass set to 25 u, melted the middle of the stack at 5000 K, held it at 3200 K for 4.5 ps, cooled it to 1400 K in 9 ps and then to 100 K, and relaxed it. r²SCAN at 500 eV (PAW, Γ point, dipole correction) then relaxed it for up to 12 steps, towards 0.12 eV/Å. Atoms tagged 0 stayed where the potentials put them, and those tagged 2 moved as one body. The undoped stacks' and crystalline oxides' values were calculated beforehand in the DFT code, with the same PAW files. A threshold shift is the vacuum step of a blank, which is the same stack with a layer of HfO₂, less this stack's.", "check_against_measurements": "This method missed its check: for six elements, differences between mean shifts were 0.32 V off, where 0.25 was allowed and predicting no change gives 0.44. That supports a large change's direction, and not its size. The other quantities are unchecked. No measured shift was compared for Bi. No measured shift was compared for Zr.", "limits": "There is no silicon channel, gate metal or fixed charge, and the layer was put at the interface by hand. The potentials have no explicit long-range electrostatics. PET-MAD's energies favour large dipoles more than r²SCAN's do, so it probably exaggerates differences between layers. The slab's free faces can set its gap. The melt's height is fixed by an assumed volume for each oxide, which the added thickness mostly repeats.", "note": "This is one small glass. Its step scatters from glass to glass by 0.6 to 1.2 V, depending on the layer, so only the mean of many is a prediction. A state's shares are as the DFT code divides it among the atoms, and another division would give other shares.", "zero_of_the_shifts": "The blank only adds HfO₂ to HfO₂, which should shift nothing, yet its vacuum step lies 0.26 ± 0.05 V from that of the stack with no layer, for an unknown cause. So the zero of these shifts is unsure by about that much, and those from the blank were mostly more negative than the measured ones.", "threshold_shift_of_all_cells_V": {"mean": -0.333, "standard_error": 0.068, "cells": 127, "mean_from_the_stack_with_no_layer": -0.069}, "r2SCAN": {"vacuum_step_hafnia_less_silica_eV": -1.309, "slab_gap_eV": 3.986, "highest_filled_state_shares": {"Si": 0.0, "O": 0.94, "Hf": 0.03, "Zr": 0.01, "Bi": 0.01}, "lowest_empty_state_shares": {"Si": 0.01, "O": 0.41, "Hf": 0.02, "Zr": 0.07, "Bi": 0.48}, "threshold_shift_V": -0.218, "largest_force_left_eV_per_angstrom": 0.118, "dopants": {"Bi": {"effective_coordination_number": 3.33, "oxygen_bond_angstrom": 2.152, "share_of_its_oxygens_on_Si": 0.46, "share_of_its_oxygens_on_Hf": 0.38}, "Zr": {"effective_coordination_number": 5.52, "oxygen_bond_angstrom": 2.09, "share_of_its_oxygens_on_Si": 0.25, "share_of_its_oxygens_on_Hf": 0.65}}, "Si_O_Si_bridges": 40, "oxygens_on_one_Si": 16, "O_O_bonds": 0}, "structure_from_the_learned_potentials": {"cell_angstrom": [10.5, 10.5, 30.0], "elements": "Si Si O O Si O Si O Si Si O O O O O O Si O O Si O O Si O O O O O Si O O O O Si O O Si Si O O Si O Si Si O O Si Si O O O O O O Si O O O O O O O Si O O Si O Si Si O O Si O O O Hf Hf O Hf Hf O Hf Hf O O O O O O Hf O O O O O O O O O Hf Hf O O O Hf Hf O O O Hf O O O O Hf O Hf O O Hf Hf O Hf Hf Hf Hf O O O O O Hf O Hf O O O O O Hf O O O Hf Zr Bi O O O O O Bi Zr O O Bi Zr O O O O Zr O O O Bi", "tags": "1010111100011110001000011011000000011001111000111010100111000110000100011122122211121221221112212221211211121222212111221211212111222211212111221111111111111111111111", "positions_angstrom": [[0.543, 5.913, 16.705], [3.743, 7.962, 6.447], [10.46, 10.009, 15.638], [6.683, 7.696, 8.342], [9.937, 5.2, 11.238], [1.419, 8.023, 9.683], [7.055, 9.608, 11.948], [2.704, 5.62, 9.51], [7.82, 4.75, 7.5], [2.595, 2.684, 7.776], [5.491, 1.182, 6.613], [10.18, 0.739, 19.404], [6.371, 6.107, 13.367], [5.997, 9.822, 10.71], [8.514, 1.085, 14.724], [7.615, 5.301, 9.018], [2.109, 6.927, 8.756], [10.08, 1.79, 8.612], [6.135, 6.496, 10.791], [6.416, 6.373, 9.226], [4.412, 10.348, 8.575], [3.906, 3.559, 8.095], [4.159, 0.345, 7.039], [6.49, 9.882, 13.426], [2.968, 2.898, 15.253], [9.396, 4.462, 7.336], [10.135, 1.891, 17.06], [4.429, 1.354, 10.902], [6.806, 7.455, 6.73], [1.114, 6.364, 7.624], [6.284, 1.548, 9.109], [2.072, 2.208, 9.212], [2.573, 7.153, 5.594], [4.028, 4.717, 9.216], [5.128, 5.672, 8.563], [10.454, 3.813, 10.436], [10.301, 7.979, 9.764], [6.64, 1.864, 7.544], [7.368, 5.939, 6.474], [2.659, 2.734, 12.24], [10.049, 0.647, 14.571], [5.377, 3.83, 16.059], [9.838, 0.048, 11.595], [9.496, 8.738, 6.802], [3.752, 9.564, 6.147], [1.523, 3.654, 7.103], [1.885, 9.133, 19.719], [0.497, 2.359, 9.831], [4.411, 4.032, 10.628], [0.493, 5.216, 5.407], [0.347, 5.508, 12.542], [6.892, 3.44, 7.267], [10.097, 4.593, 16.305], [9.544, 8.254, 8.363], [1.056, 6.641, 6.032], [9.989, 6.469, 10.204], [10.06, 9.123, 10.868], [0.235, 1.247, 10.991], [3.296, 7.754, 8.011], [2.926, 1.389, 6.885], [8.011, 1.134, 7.147], [8.239, 0.212, 11.623], [4.203, 2.79, 11.643], [10.473, 7.84, 5.849], [5.292, 7.533, 6.114], [9.605, 1.288, 7.118], [10.063, 10.273, 6.737], [5.281, 0.483, 9.827], [0.107, 3.94, 6.399], [7.954, 8.522, 6.26], [10.096, 2.412, 6.01], [7.21, 6.48, 12.02], [8.606, 2.63, 20.937], [8.367, 8.986, 20.738], [1.966, 4.025, 22.776], [8.686, 0.524, 24.158], [7.063, 6.892, 15.2], [4.685, 7.53, 22.583], [3.439, 0.526, 24.168], [6.1, 2.275, 23.058], [3.827, 4.088, 18.342], [1.722, 1.586, 19.464], [4.488, 3.886, 20.305], [9.937, 4.028, 22.572], [5.105, 6.36, 15.658], [9.936, 0.527, 22.576], [4.735, 2.279, 24.534], [5.409, 9.16, 20.627], [4.685, 0.53, 22.58], [0.853, 5.776, 23.058], [1.955, 5.061, 16.785], [6.734, 8.623, 16.003], [3.392, 2.245, 20.433], [9.934, 7.527, 22.573], [1.966, 7.528, 22.778], [0.432, 6.438, 18.255], [9.984, 2.278, 24.532], [7.544, 9.277, 24.582], [7.543, 5.772, 24.587], [7.282, 9.097, 18.898], [6.1, 9.276, 23.06], [0.664, 1.901, 14.599], [2.7, 7.776, 19.871], [2.293, 2.276, 24.593], [9.726, 7.465, 20.323], [8.784, 0.646, 20.789], [8.762, 7.068, 14.242], [2.294, 9.277, 24.592], [6.263, 7.347, 18.852], [3.438, 7.526, 24.17], [7.215, 0.526, 22.766], [4.685, 4.033, 22.582], [1.965, 0.526, 22.78], [1.209, 3.68, 18.929], [0.852, 2.276, 23.061], [7.917, 10.427, 17.358], [7.425, 4.187, 20.4], [5.917, 5.59, 20.951], [9.984, 9.272, 24.532], [8.689, 7.522, 24.159], [10.296, 4.051, 20.38], [7.542, 2.274, 24.581], [4.935, 0.674, 20.323], [4.708, 7.249, 20.242], [0.852, 9.275, 23.061], [9.964, 10.242, 17.557], [7.216, 4.026, 22.768], [9.179, 8.46, 18.506], [3.39, 5.487, 20.624], [1.276, 9.55, 18.286], [7.212, 7.524, 22.774], [3.438, 4.026, 24.169], [9.984, 5.773, 24.529], [8.688, 4.023, 24.157], [0.747, 5.815, 20.786], [4.941, 1.115, 18.429], [4.735, 5.777, 24.544], [5.931, 2.491, 20.977], [2.292, 5.777, 24.589], [2.274, 5.64, 18.928], [5.209, 0.989, 15.664], [8.695, 5.736, 20.657], [4.737, 9.278, 24.538], [6.098, 5.774, 23.065], [6.867, 10.482, 15.345], [4.473, 4.679, 14.276], [0.752, 2.374, 21.038], [8.898, 4.01, 18.872], [6.224, 4.071, 18.837], [10.387, 10.42, 13.124], [3.97, 6.61, 18.314], [0.149, 7.388, 13.61], [1.158, 3.039, 16.494], [0.665, 8.985, 20.829], [2.839, 10.406, 20.095], [8.295, 3.573, 16.951], [5.407, 5.518, 17.475], [5.114, 2.993, 12.973], [7.67, 8.074, 11.933], [2.378, 1.757, 17.517], [8.365, 5.35, 11.747], [4.353, 2.258, 16.954], [7.451, 5.633, 16.714], [0.664, 7.022, 15.587], [7.036, 0.439, 19.85], [2.65, 1.393, 13.811]]}, "structure_after_r2SCAN": {"cell_angstrom": [10.5, 10.5, 30.0], "elements": "Si Si O O Si O Si O Si Si O O O O O O Si O O Si O O Si O O O O O Si O O O O Si O O Si Si O O Si O Si Si O O Si Si O O O O O O Si O O O O O O O Si O O Si O Si Si O O Si O O O Hf Hf O Hf Hf O Hf Hf O O O O O O Hf O O O O O O O O O Hf Hf O O O Hf Hf O O O Hf O O O O Hf O Hf O O Hf Hf O Hf Hf Hf Hf O O O O O Hf O Hf O O O O O Hf O O O Hf Zr Bi O O O O O Bi Zr O O Bi Zr O O O O Zr O O O Bi", "tags": "1010111100011110001000011011000000011001111000111010100111000110000100011122122211121221221112212221211211121222212111221211212111222211212111221111111111111111111111", "positions_angstrom": [[0.688, 5.588, 16.685], [3.743, 7.962, 6.447], [10.67, 9.722, 15.498], [6.683, 7.696, 8.342], [9.98, 5.185, 11.221], [1.431, 8.026, 9.678], [7.128, 9.544, 11.884], [2.705, 5.62, 9.512], [7.82, 4.75, 7.5], [2.595, 2.684, 7.776], [5.491, 1.182, 6.613], [10.412, 0.309, 19.27], [6.472, 6.086, 13.324], [6.042, 9.793, 10.676], [8.658, 0.845, 14.736], [7.615, 5.301, 9.018], [2.109, 6.927, 8.756], [10.08, 1.79, 8.612], [6.145, 6.477, 10.79], [6.416, 6.373, 9.226], [4.412, 10.348, 8.575], [3.906, 3.559, 8.095], [4.159, 0.345, 7.039], [6.576, 9.71, 13.382], [3.133, 2.604, 15.221], [9.396, 4.462, 7.336], [10.332, 1.54, 16.964], [4.447, 1.313, 10.901], [6.806, 7.455, 6.73], [1.114, 6.364, 7.624], [6.284, 1.548, 9.109], [2.072, 2.208, 9.212], [2.573, 7.153, 5.594], [4.028, 4.717, 9.216], [5.128, 5.672, 8.563], [10.478, 3.8, 10.42], [10.312, 7.959, 9.749], [6.64, 1.864, 7.544], [7.368, 5.939, 6.474], [2.741, 2.693, 12.273], [10.196, 0.439, 14.545], [5.515, 3.515, 15.976], [9.872, 0.017, 11.564], [9.496, 8.738, 6.802], [3.752, 9.564, 6.147], [1.523, 3.654, 7.103], [2.127, 8.697, 19.602], [0.507, 2.351, 9.828], [4.415, 4.01, 10.613], [0.493, 5.216, 5.407], [0.393, 5.484, 12.52], [6.892, 3.44, 7.267], [10.293, 4.247, 16.266], [9.544, 8.254, 8.363], [1.056, 6.641, 6.032], [10.031, 6.444, 10.176], [10.072, 9.119, 10.813], [0.256, 1.24, 10.992], [3.296, 7.754, 8.011], [2.926, 1.389, 6.885], [8.011, 1.134, 7.147], [8.274, 0.198, 11.61], [4.264, 2.762, 11.625], [10.473, 7.84, 5.849], [5.292, 7.533, 6.114], [9.605, 1.288, 7.118], [10.063, 10.273, 6.737], [5.303, 0.459, 9.818], [0.107, 3.94, 6.399], [7.954, 8.522, 6.26], [10.096, 2.412, 6.01], [7.273, 6.459, 11.971], [8.852, 2.179, 20.826], [8.623, 8.538, 20.584], [2.232, 3.573, 22.655], [8.952, 0.072, 24.037], [7.22, 6.641, 15.154], [4.951, 7.078, 22.462], [3.705, 0.074, 24.046], [6.366, 1.824, 22.936], [4.019, 3.686, 18.278], [1.979, 1.131, 19.368], [4.706, 3.443, 20.226], [10.203, 3.576, 22.451], [5.287, 6.047, 15.659], [10.202, 0.075, 22.455], [5.001, 1.828, 24.413], [5.655, 8.718, 20.511], [4.951, 0.078, 22.459], [1.119, 5.324, 22.937], [2.135, 4.794, 16.73], [6.807, 8.331, 16.018], [3.625, 1.801, 20.351], [10.2, 7.075, 22.452], [2.232, 7.076, 22.656], [0.602, 6.05, 18.264], [10.25, 1.827, 24.411], [7.81, 8.825, 24.46], [7.809, 5.32, 24.466], [7.515, 8.665, 18.764], [6.366, 8.824, 22.939], [0.808, 1.685, 14.556], [2.932, 7.339, 19.792], [2.559, 1.824, 24.472], [9.976, 6.998, 20.179], [9.036, 0.199, 20.674], [8.864, 7.14, 14.187], [2.56, 8.825, 24.471], [6.528, 6.89, 18.76], [3.704, 7.074, 24.048], [7.481, 0.074, 22.645], [4.951, 3.582, 22.461], [2.231, 0.074, 22.658], [1.425, 3.257, 18.8], [1.118, 1.824, 22.94], [8.172, 10.052, 17.274], [7.658, 3.723, 20.254], [6.167, 5.131, 20.82], [10.25, 8.82, 24.411], [8.955, 7.071, 24.038], [10.528, 3.602, 20.267], [7.808, 1.822, 24.46], [5.192, 0.235, 20.21], [4.962, 6.817, 20.153], [1.118, 8.824, 22.94], [10.193, 9.817, 17.448], [7.482, 3.574, 22.646], [9.399, 8.034, 18.346], [3.638, 5.061, 20.557], [1.52, 9.115, 18.168], [7.478, 7.072, 22.653], [3.704, 3.574, 24.047], [10.25, 5.322, 24.408], [8.954, 3.572, 24.036], [1.004, 5.353, 20.693], [5.152, 0.71, 18.332], [5.001, 5.325, 24.423], [6.179, 2.059, 20.854], [2.558, 5.325, 24.467], [2.512, 5.252, 18.877], [5.393, 0.695, 15.592], [8.95, 5.276, 20.529], [5.003, 8.827, 24.417], [6.364, 5.322, 22.944], [7.028, 10.175, 15.304], [4.485, 4.435, 14.326], [0.996, 1.928, 20.914], [9.118, 3.555, 18.754], [6.457, 3.588, 18.68], [10.473, 10.287, 13.056], [4.222, 6.207, 18.253], [0.297, 7.324, 13.657], [1.359, 2.721, 16.506], [0.906, 8.554, 20.705], [3.094, 9.957, 19.981], [8.504, 3.165, 16.822], [5.677, 5.141, 17.417], [5.234, 2.945, 12.911], [7.771, 8.031, 11.804], [2.584, 1.349, 17.423], [8.41, 5.313, 11.709], [4.545, 1.914, 16.906], [7.677, 5.28, 16.571], [0.703, 6.742, 15.614], [7.275, 0.002, 19.751], [2.734, 1.196, 13.697]]}, "run_times": ["melt and quench of 2 cells with the learned potential PET-MAD, 64 runs (166 atoms): 2,964 to 5,564 s each on 4 vCPUs (AMD EPYC).", "r²SCAN relaxation, 128 runs (166 atoms): 110 to 725 s each on 16 vCPUs (AMD EPYC, Intel Xeon).", "HSE06 single point, 4 runs (166 atoms): 494 to 808 s each on 16 vCPUs (AMD EPYC, Intel Xeon)."]}